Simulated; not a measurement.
{"formula": "Ca2Zn4Al3", "space_group": "Cmce", "property": "Bader charges", "method": {"name": "r²SCAN, with Bader's analysis of the density", "program": "our DFT code", "known_error": "In our tests on over 100 crystals, our DFT code's and VASP's mean charges of an element differed by 0.01 e in the median, and by about 0.3 e at most, in perchlorates, where our DFT code's match a calculation with all the electrons."}, "notes": ["Sites are numbered by element in the order of the structure's list, and are given only where an element's atoms differ by 0.05 e or more.", "A Bader charge is not an oxidation state: in a salt it's usually smaller, and in an alloy it also counts how the atoms share the space.", "Our own script averages the atoms' charges, and gives any maximum of the density on a bond between two like atoms of a non-metal or metalloid to those atoms.", "Electrons between the atoms, as in an electride, count as an atom's unless the density has a maximum there."], "structure": {"cell": {"a": 5.719, "b": 15.813, "c": 7.562}, "sites": [["Ca", "8f", 0, 0.101, 0.3953], ["Zn", "8e", 0.25, 0.4294, 0.25], ["Zn", "8f", 0, 0.17, 0.0101], ["Al", "4a", 0, 0, 0], ["Al", "8e", 0.25, 0.2646, 0.25]], "relaxed_in": "r²SCAN", "starting_structure": "a calculated one from the Alexandria database"}, "values": {"mean_charges_e": {"Ca": 1.32, "Zn": -0.9, "Al": 0.32}, "charges_of_unlike_sites_e": {"Al1": 0.38, "Al2": 0.29}, "mean_basin_volumes_Å3": {"Ca": 14.2, "Zn": 22.4, "Al": 17.7}}, "ground_state": {"method": "r²SCAN", "program": "our DFT code", "energy_above_hull_meV_per_atom": 95, "magnetic_order": "none"}, "run_times": {"this_property": ["Our DFT code, r²SCAN single point with Bader charges (18 atoms, 320 k-points): 33 s on 16 vCPUs (Intel Xeon)."]}}